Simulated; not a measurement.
{"formula": "Fe2Cr(PO4)3", "space_group": "R-3c", "property": "infrared spectrum", "method": {"name": "r²SCAN+U (U = 2.5 eV on Fe and 1 eV on Cr), from the harmonic vibrations at Γ and the Born charges, with those charges from Berry phases, and with the electronic permittivity in HSE06", "program": "dft", "known_error": "In our tests of r²SCAN on 200 measured infrared and Raman lines of 41 crystals, half of the frequencies were within 1.6% and nine in ten within 7%, soft ones worst, but no intensity was compared with a measurement; none of those tests was on a magnet."}, "notes": ["In our tests HSE06's electronic permittivity was 5% below the measured one in MnO, and 7 to 25% below PBEsol+U's in four oxides.", "By symmetry, the optical modes are 8A1g + 17Eg, seen in Raman spectra alone; 9A2u + 18Eu, seen in infrared spectra alone; and 9A1u + 9A2g, seen in neither.", "Only a few kinds of bond are examined in naming a mode's motion, so it may also stretch others.", "The lines are at their harmonic, transverse frequencies. Stability away from Γ wasn't calculated. Intensities are areas, averaged over directions and for a mole of the formula as it's written. A relative one has the largest as 100, and is null where symmetry forbids the line. Brackets give the direction of the field that is absorbed. Only the main shares of the kinetic energy are given.", "The remaining notes are on the crystal's structure and ground state.", "In our tests on oxides, the gap in r²SCAN with a U missed measured ones by 0.5 eV on average, and was about as often too wide as too narrow.", "r²SCAN+U can choose the wrong magnetic order, or give one to a crystal that really has none."], "values": {"infrared_active_lines": 27, "strongest_line_cm-1": 894, "its_intensity_km_per_mol": 4655, "total_intensity_km_per_mol": 20151, "highest_polar_longitudinal_frequency_cm-1": 1291, "lines": [{"frequency_cm-1": 84, "symmetry": "Eg", "relative_intensity": null, "raman_active": true, "kinetic_energy": "O 82%", "motion": "turns PO₄ groups"}, {"frequency_cm-1": 88, "symmetry": "Eu (⊥ c)", "relative_intensity": 0, "raman_active": false, "kinetic_energy": "O 83%"}, {"frequency_cm-1": 111, "symmetry": "A1u", "relative_intensity": null, "raman_active": false, "kinetic_energy": "O 65%, Fe 19%, Cr 15%", "motion": "turns PO₄ groups"}, {"frequency_cm-1": 114, "symmetry": "A2g", "relative_intensity": null, "raman_active": false, "kinetic_energy": "O 95%", "motion": "turns PO₄ groups"}, {"frequency_cm-1": 143, "symmetry": "A2u (∥ c)", "relative_intensity": 0, "raman_active": false, "kinetic_energy": "O 98%", "motion": "turns PO₄ groups"}, {"frequency_cm-1": 153, "symmetry": "Eu (⊥ c)", "relative_intensity": 2, "raman_active": false, "kinetic_energy": "Fe 45%, O 37%"}, {"frequency_cm-1": 155, "symmetry": "Eg", "relative_intensity": null, "raman_active": true, "kinetic_energy": "Fe 48%, O 33%, P 19%"}, {"frequency_cm-1": 176, "symmetry": "A2g", "relative_intensity": null, "raman_active": false, "kinetic_energy": "O 78%, P 15%"}, {"frequency_cm-1": 180, "symmetry": "A1g", "relative_intensity": null, "raman_active": true, "kinetic_energy": "Fe 45%, O 39%, P 17%"}, {"frequency_cm-1": 185, "symmetry": "Eu (⊥ c)", "relative_intensity": 2, "raman_active": false, "kinetic_energy": "O 44%, Cr 31%, Fe 17%"}, {"frequency_cm-1": 198, "symmetry": "A2u (∥ c)", "relative_intensity": 7, "raman_active": false, "kinetic_energy": "O 65%, Fe 22%"}, {"frequency_cm-1": 199, "symmetry": "Eg", "relative_intensity": null, "raman_active": true, "kinetic_energy": "O 47%, Fe 36%, P 17%"}, {"frequency_cm-1": 200, "symmetry": "A1u", "relative_intensity": null, "raman_active": false, "kinetic_energy": "O 61%, Fe 20%"}, {"frequency_cm-1": 204, "symmetry": "Eu (⊥ c)", "relative_intensity": 0, "raman_active": false, "kinetic_energy": "Cr 45%, O 30%, Fe 21%"}, {"frequency_cm-1": 211, "symmetry": "A2u (∥ c)", "relative_intensity": 0, "raman_active": false, "kinetic_energy": "O 74%, P 22%", "motion": "shifts PO₄ groups"}, {"frequency_cm-1": 226, "symmetry": "Eg", "relative_intensity": null, "raman_active": true, "kinetic_energy": "O 72%, Fe 22%", "motion": "turns PO₄ groups"}, {"frequency_cm-1": 226, "symmetry": "Eu (⊥ c)", "relative_intensity": 0, "raman_active": false, "kinetic_energy": "O 92%", "motion": "turns PO₄ groups"}, {"frequency_cm-1": 232, "symmetry": "A2g", "relative_intensity": null, "raman_active": false, "kinetic_energy": "Fe 82%, O 17%"}, {"frequency_cm-1": 256, "symmetry": "Eu (⊥ c)", "relative_intensity": 5, "raman_active": false, "kinetic_energy": "Cr 50%, O 40%"}, {"frequency_cm-1": 271, "symmetry": "A1g", "relative_intensity": null, "raman_active": true, "kinetic_energy": "O 76%, Fe 23%", "motion": "turns PO₄ groups"}, {"frequency_cm-1": 277, "symmetry": "Eg", "relative_intensity": null, "raman_active": true, "kinetic_energy": "O 90%", "motion": "turns PO₄ groups"}, {"frequency_cm-1": 282, "symmetry": "Eg", "relative_intensity": null, "raman_active": true, "kinetic_energy": "O 74%, P 20%", "motion": "shifts PO₄ groups"}, {"frequency_cm-1": 288, "symmetry": "A1g", "relative_intensity": null, "raman_active": true, "kinetic_energy": "O 78%, Fe 18%"}, {"frequency_cm-1": 288, "symmetry": "A1u", "relative_intensity": null, "raman_active": false, "kinetic_energy": "O 65%, Cr 17%"}, {"frequency_cm-1": 296, "symmetry": "A2g", "relative_intensity": null, "raman_active": false, "kinetic_energy": "O 67%, P 31%", "motion": "shifts PO₄ groups"}, {"frequency_cm-1": 306, "symmetry": "Eu (⊥ c)", "relative_intensity": 14, "raman_active": false, "kinetic_energy": "O 57%, Cr 36%"}, {"frequency_cm-1": 313, "symmetry": "A2u (∥ c)", "relative_intensity": 0, "raman_active": false, "kinetic_energy": "Cr 50%, Fe 32%, O 15%"}, {"frequency_cm-1": 344, "symmetry": "Eg", "relative_intensity": null, "raman_active": true, "kinetic_energy": "O 69%, Fe 20%"}, {"frequency_cm-1": 346, "symmetry": "Eu (⊥ c)", "relative_intensity": 19, "raman_active": false, "kinetic_energy": "O 66%, Fe 25%"}, {"frequency_cm-1": 349, "symmetry": "Eu (⊥ c)", "relative_intensity": 24, "raman_active": false, "kinetic_energy": "O 58%, Fe 32%"}, {"frequency_cm-1": 361, "symmetry": "Eg", "relative_intensity": null, "raman_active": true, "kinetic_energy": "O 72%, Fe 21%", "motion": "stretches Fe–O"}, {"frequency_cm-1": 369, "symmetry": "A1u", "relative_intensity": null, "raman_active": false, "kinetic_energy": "Fe 46%, Cr 44%"}, {"frequency_cm-1": 370, "symmetry": "A2u (∥ c)", "relative_intensity": 26, "raman_active": false, "kinetic_energy": "O 59%, Cr 20%", "motion": "stretches Fe–O"}, {"frequency_cm-1": 381, "symmetry": "Eu (⊥ c)", "relative_intensity": 18, "raman_active": false, "kinetic_energy": "O 90%", "motion": "bends PO₄ groups"}, {"frequency_cm-1": 406, "symmetry": "A2g", "relative_intensity": null, "raman_active": false, "kinetic_energy": "O 79%, P 19%"}, {"frequency_cm-1": 430, "symmetry": "A1u", "relative_intensity": null, "raman_active": false, "kinetic_energy": "O 84%", "motion": "bends PO₄ groups"}, {"frequency_cm-1": 453, "symmetry": "A1g", "relative_intensity": null, "raman_active": true, "kinetic_energy": "O 89%", "motion": "bends PO₄ groups"}, {"frequency_cm-1": 453, "symmetry": "Eg", "relative_intensity": null, "raman_active": true, "kinetic_energy": "O 85%", "motion": "bends PO₄ groups"}, {"frequency_cm-1": 464, "symmetry": "Eg", "relative_intensity": null, "raman_active": true, "kinetic_energy": "O 95%", "motion": "bends PO₄ groups"}, {"frequency_cm-1": 466, "symmetry": "Eu (⊥ c)", "relative_intensity": 0, "raman_active": false, "kinetic_energy": "O 99%", "motion": "bends PO₄ groups"}, {"frequency_cm-1": 492, "symmetry": "A1u", "relative_intensity": null, "raman_active": false, "kinetic_energy": "O 90%", "motion": "bends PO₄ groups"}, {"frequency_cm-1": 497, "symmetry": "A1g", "relative_intensity": null, "raman_active": true, "kinetic_energy": "O 96%", "motion": "bends PO₄ groups"}, {"frequency_cm-1": 532, "symmetry": "Eg", "relative_intensity": null, "raman_active": true, "kinetic_energy": "O 62%, P 36%", "motion": "bends PO₄ groups"}, {"frequency_cm-1": 539, "symmetry": "Eu (⊥ c)", "relative_intensity": 1, "raman_active": false, "kinetic_energy": "O 55%, P 38%", "motion": "bends PO₄ groups"}, {"frequency_cm-1": 544, "symmetry": "A2g", "relative_intensity": null, "raman_active": false, "kinetic_energy": "O 61%, P 39%", "motion": "bends PO₄ groups"}, {"frequency_cm-1": 546, "symmetry": "Eu (⊥ c)", "relative_intensity": 0, "raman_active": false, "kinetic_energy": "O 56%, P 36%", "motion": "bends PO₄ groups"}, {"frequency_cm-1": 547, "symmetry": "Eg", "relative_intensity": null, "raman_active": true, "kinetic_energy": "O 65%, P 32%", "motion": "bends PO₄ groups"}, {"frequency_cm-1": 548, "symmetry": "A2u (∥ c)", "relative_intensity": 0, "raman_active": false, "kinetic_energy": "O 48%, P 43%", "motion": "bends PO₄ groups"}, {"frequency_cm-1": 553, "symmetry": "A1g", "relative_intensity": null, "raman_active": true, "kinetic_energy": "O 56%, P 38%", "motion": "bends PO₄ groups"}, {"frequency_cm-1": 554, "symmetry": "A1u", "relative_intensity": null, "raman_active": false, "kinetic_energy": "O 63%, P 33%", "motion": "bends PO₄ groups"}, {"frequency_cm-1": 632, "symmetry": "A2u (∥ c)", "relative_intensity": 16, "raman_active": false, "kinetic_energy": "O 64%, P 34%", "motion": "bends PO₄ groups"}, {"frequency_cm-1": 645, "symmetry": "Eg", "relative_intensity": null, "raman_active": true, "kinetic_energy": "O 68%, P 26%", "motion": "bends PO₄ groups"}, {"frequency_cm-1": 654, "symmetry": "Eu (⊥ c)", "relative_intensity": 0, "raman_active": false, "kinetic_energy": "O 67%, P 27%", "motion": "bends PO₄ groups"}, {"frequency_cm-1": 671, "symmetry": "A2g", "relative_intensity": null, "raman_active": false, "kinetic_energy": "O 74%, P 21%", "motion": "bends PO₄ groups"}, {"frequency_cm-1": 894, "symmetry": "Eu (⊥ c)", "relative_intensity": 100, "raman_active": false, "kinetic_energy": "O 61%, P 38%", "motion": "stretches P–O antisymmetrically"}, {"frequency_cm-1": 913, "symmetry": "Eg", "relative_intensity": null, "raman_active": true, "kinetic_energy": "O 63%, P 37%", "motion": "stretches P–O antisymmetrically"}, {"frequency_cm-1": 936, "symmetry": "Eu (⊥ c)", "relative_intensity": 60, "raman_active": false, "kinetic_energy": "O 77%, P 23%", "motion": "stretches P–O"}, {"frequency_cm-1": 957, "symmetry": "A2u (∥ c)", "relative_intensity": 0, "raman_active": false, "kinetic_energy": "O 69%, P 31%", "motion": "stretches P–O antisymmetrically"}, {"frequency_cm-1": 957, "symmetry": "Eg", "relative_intensity": null, "raman_active": true, "kinetic_energy": "O 77%, P 23%", "motion": "stretches P–O"}, {"frequency_cm-1": 1001, "symmetry": "A1u", "relative_intensity": null, "raman_active": false, "kinetic_energy": "O 91%", "motion": "stretches P–O"}, {"frequency_cm-1": 1022, "symmetry": "A1g", "relative_intensity": null, "raman_active": true, "kinetic_energy": "O 89%", "motion": "stretches P–O"}, {"frequency_cm-1": 1068, "symmetry": "A2g", "relative_intensity": null, "raman_active": false, "kinetic_energy": "O 67%, P 33%", "motion": "stretches P–O antisymmetrically"}, {"frequency_cm-1": 1083, "symmetry": "Eg", "relative_intensity": null, "raman_active": true, "kinetic_energy": "O 83%, P 16%", "motion": "stretches P–O"}, {"frequency_cm-1": 1088, "symmetry": "Eu (⊥ c)", "relative_intensity": 69, "raman_active": false, "kinetic_energy": "O 83%, P 17%", "motion": "stretches P–O"}, {"frequency_cm-1": 1106, "symmetry": "Eu (⊥ c)", "relative_intensity": 1, "raman_active": false, "kinetic_energy": "O 64%, P 36%", "motion": "stretches P–O antisymmetrically"}, {"frequency_cm-1": 1109, "symmetry": "Eg", "relative_intensity": null, "raman_active": true, "kinetic_energy": "O 61%, P 39%", "motion": "stretches P–O antisymmetrically"}, {"frequency_cm-1": 1113, "symmetry": "A1g", "relative_intensity": null, "raman_active": true, "kinetic_energy": "O 76%, P 24%", "motion": "stretches P–O antisymmetrically"}, {"frequency_cm-1": 1175, "symmetry": "A1u", "relative_intensity": null, "raman_active": false, "kinetic_energy": "O 72%, P 27%", "motion": "stretches P–O antisymmetrically"}, {"frequency_cm-1": 1196, "symmetry": "A2u (∥ c)", "relative_intensity": 66, "raman_active": false, "kinetic_energy": "O 65%, P 35%", "motion": "stretches P–O antisymmetrically"}, {"frequency_cm-1": 1211, "symmetry": "A2g", "relative_intensity": null, "raman_active": false, "kinetic_energy": "O 63%, P 37%", "motion": "stretches P–O antisymmetrically"}]}, "structure": {"cell": {"a": 8.548, "c": 20.001}, "sites": [["Fe", "12c", 0, 0, 0.1464], ["Cr", "6b", 0, 0, 0], ["P", "18e", 0.2999, 0, 0.25], ["O", "36f", 0.0076, 0.1748, 0.9289], ["O", "36f", 0.0128, 0.2067, 0.3122]], "relaxed_in": "r²SCAN+U (U = 2.5 eV on Fe and 1 eV on Cr)", "starting_structure": "a calculated one from the Materials Project"}, "ground_state": {"method": "r²SCAN+U", "program": "dft", "energy_above_hull_meV_per_atom": 42, "magnetic_order": "antiferromagnetic"}, "notes_on_the_results": {"notes": ["The Born charges, as means over directions and each element's atoms, are 3.84 for Fe, 3.61 for Cr, 4.44 for P and −2.05 for O. A line's dipole needn't follow from the mean Born charges, since their principal values run from −3.69 to −1.00 for O."]}, "run_times": {"this_property": ["r²SCAN+U finite-difference Γ-point phonons with their ground state (36 atoms, 50 k-points, spin-polarised): 27 min on 16 vCPUs (Intel Xeon).", "r²SCAN+U single point with Berry-phase polarisation, 19 runs (36 atoms, 4×4×4 k-mesh, spin-polarised): 29 s to 2.0 min each on 16 vCPUs (Intel Xeon), summing to 26 min.", "HSE06 single point (36 atoms, 16 k-points, spin-polarised): 70 s on 16 vCPUs (Intel Xeon).", "HSE06 DFPT permittivity and Born charges with their ground state (36 atoms, 16 k-points, further k-points of its own for the field's response, spin-polarised): 9.8 min on 32 vCPUs (Intel Xeon).", "Together these used 20 vCPU-hours."]}}